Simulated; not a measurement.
{"fragment": "Rh(C2H4)2(acac)", "formula": "RhC9H15O2", "covered_by": "CH3*, 10 in the cell, or 5.6 a nm²", "abbreviations": {"acac": "acetylacetonate, C5H7O2"}, "face": "Rh(211)", "about": "Part of a network of reactions for the thermal atomic layer deposition of Rh on itself. The slab was cut from the crystal at rev-vdW-DF2's lattice (a = 3.811 Å), and is 8.4 Å thick, with its lowest 50% of atoms held. It has (111) terraces three atoms wide, between (100) steps. In rev-vdW-DF2's tests of this slab with Cl, CO and an adatom, a finer k-mesh than the energies' moved an energy of adsorption by up to 0.02 eV (1.3%), a wider cell (where the site was the same) by 0.006 eV (0.4%), and more held layers by 0.03 eV (1.7%), where the percentages are of those energies' mean size. The clean slab has no moment in rev-vdW-DF2, but r²SCAN+rVV10 has a magnetic state that is 2 meV an atom lower, which isn't used.", "method": "Plane-wave PAW DFT in our DFT code. rev-vdW-DF2 made the structures and vibrations, from starts that learned potentials proposed, and r²SCAN+rVV10, optB88-vdW and RPBE are single points on those structures. optB88-vdW is close kin to rev-vdW-DF2, so their agreement shows little. RPBE has no dispersion, so it binds large fragments too weakly, to the slab and to each other. A star marks what is adsorbed. Energies are electronic, with no zero-point energy unless they say so. PET-MAD ran with D3 dispersion. The slab is Rh120, with its lowest 60 atoms held, in a cell of 1.78 nm² by 27.5 Å, with a dipole correction. Its k-mesh is 2×2 shifted for structures and 2×2 shifted for energies, which are extrapolated from a Gaussian smearing of 0.2 eV. Each energy had a search for lower electronic states. rev-vdW-DF2's also tested for a magnet, and the other methods have spin only where it found one. In a bond or a structure the slab's atoms are marked (s) and the layer's (l), and z is from the slab's highest atom under the layer alone. Atoms count as bonded within 1.22 times the sum of their covalent radii plus 0.1 Å, and hollows of different stacking aren't told apart. Wavenumbers are with the slab held still, so by the reduced mass the stretch of a bond to one of its atoms is too low, by up to about half where that atom is much the lighter. The layer is held still too, so the stretch of a heavy atom's bond to one of its light atoms can be several times too low. The layer's copies are spectators, and whatever the equation names is added to them. Every structure has that same count, which stay whole on the slab but are arranged anew, and its energy is taken against the layer alone, as its own search arranged it, which needn't be the lowest way. What is added can squeeze the spectators into the rest of a small cell, which can cost more than on a wide face at this coverage. Only a metal atom that is added, bare or in a complex, may bond to spectators, and not if one of its ligands is their like. Any other bond to one counts as another species, and so as another step. Whether such a layer would form, or last at a process's temperature, isn't tested here.", "the_layer_alone_in_rev-vdW-DF2": {"copies_by_their_bonds": {"C to 1 Rh": 6, "C to 2 Rh; H to 1 Rh": 4}}, "known_errors": ["Against 9 binding energies of H, O and small molecules on Ru, Rh and Ir, derived from measurements, the mean absolute error was 0.33 eV (29% of the mean size) in rev-vdW-DF2, 0.49 (43%) in r²SCAN+rVV10, 0.33 (29%) in optB88-vdW and 0.29 (25%) in RPBE. In rev-vdW-DF2, all of them were too strong. RPBE's error is mostly that of NH₃ and two alkanes, which it binds too weakly or not at all. In rev-vdW-DF2, 7 differences between them of over 0.2 eV (0.61 on average) were 25% off, and 100% had the right sign. So rev-vdW-DF2 missed our pass mark (0.2 eV and 25%, with differences under 50% off and 85% right in sign). Trends between faces are barely tested. No measured case had a halogen, a precursor or a large ligand, or was on Mo or a compound.", "In all 26 whole reactions that were checked against tabulated enthalpies (of metal halides, carbonyls and RuO₄), all four methods put the way from the gaseous precursor to the film too far uphill, by a mean 1.6 to 1.9 eV a molecule (47% to 57% of the mean size). Their spread doesn't show this error, and how it's shared among the steps is unknown.", "That check is of clean faces. Among spectators only two values were checked, water's binding among O on Ru and CO's barrier to burning among O on Rh (with 0.44 of a layer, against the measured 0.5), and the mean absolute error was 0.18 eV (20% of the mean size) in rev-vdW-DF2, 0.33 (37%) in r²SCAN+rVV10, 0.18 (21%) in optB88-vdW and 0.27 (30%) in RPBE. These are too few for a pass.", "A lower arrangement may exist. A fragment that is no step's reactant has seldom had such a start.", "Of 161 random states and tops on covered faces, a search twice as long from another seed found one lower by over 0.1 eV for 29 (18%), by 1.12 eV at most, and only a higher one for 25. It found one for 1 of the 2 that had none.", "In 14 random cases with no spin in the narrower cells, VASP's r²SCAN+rVV10 gave the saddles' heights over their two ends within 0.008 eV of this program's on average (1.0% of their mean size), and 0.04 eV at worst."], "search": "The learned potential PET-MAD relaxed 56 starts, and then 40 changes to the lowest. The starts brought the free molecule down onto the layer or into a hole in it, or took its poses from the clean face, so a lower form may lie behind a barrier. Another learned potential relaxed the lowest again. DFT relaxed 5 of the proposed structures.", "reaction": "Rh(C2H4)2(acac)(g) → Rh(C2H4)2(acac)*", "its_energy_eV": {"covered": {"rev-vdW-DF2": -0.94, "r²SCAN+rVV10": -1.57, "optB88-vdW": -1.06, "RPBE": 2.84, "range": "4.41 eV, 275% of their mean size (0.63 eV without RPBE)", "signs": "differ, but only by RPBE's"}, "clean": {"rev-vdW-DF2": -2.76, "r²SCAN+rVV10": -3.37, "optB88-vdW": -2.76, "RPBE": -0.04}}, "rise_from_the_clean_face_eV": {"rev-vdW-DF2": 1.82, "r²SCAN+rVV10": 1.81, "optB88-vdW": 1.7, "RPBE": 2.88, "range": "1.18 eV, 57% of their mean size (0.12 eV without RPBE)", "signs": "agree"}, "entrance": "PET-MAD pressed the molecule through the layer onto the slab and lifted it off in several ways, and DFT relaxed only the highest point of the lowest one or two, with the height of its centre held and springs that keep its bonds from stretching far, which can raise it. A point whose layer then moved by over 0.8 Å is passed over, so the easiest way in may be lower. It lay 4.4 Å from the slab, and at -0.47 eV against the free molecule in rev-vdW-DF2. So no clear barrier over the gas was seen, but the potential may hide one further in. The layer moved by up to 0.5 Å in that relaxation, so a point further in may lie higher.", "in_rev-vdW-DF2": {"bonded": "Rh to 2 Rh; O to 1 Rh (×2); C to 1 Rh (×2)", "bonded_on_the_clean_face": "Rh to 2 Rh; C to 1 Rh (×3); H to 1 Rh; O to 1 Rh (×2)", "bonds_to_the_slab_Å": {"Rh1–Rh(s)": [3.03, 3.07], "O19–Rh(s)": [2.15], "C20–Rh(s)": [2.21], "C22–Rh(s)": [2.23], "O27–Rh(s)": [2.17]}, "own_bonds_Å": {"Rh1–C2": 2.15, "Rh1–C5": 2.12, "C2–C5": 1.4, "Rh1–C8": 2.11, "Rh1–C11": 2.1, "C8–C11": 1.41, "C14–C18": 1.5, "Rh1–O19": 2.15, "C18–O19": 1.32, "C18–C20": 1.41, "C20–C22": 1.44, "C22–C23": 1.51, "Rh1–O27": 2.11, "C22–O27": 1.36}, "bader_charge_e": -0.26, "bader_charges_e": {"Rh1": 0.64, "C2": -0.09, "C5": -0.07, "C8": -0.07, "C11": -0.09, "C14": 0.01, "C18": 0.65, "O19": -1.09, "C20": -0.1, "C22": 0.52, "C23": 0.03, "O27": -1.03}, "work_function_eV": {"the_layer_alone": 4.57, "with_it": 4.1}, "wavenumbers_cm-1": "57 58 77 87 99 114 126 152 165 180 187 197 230 244 262 275 293 300 305 343 388 398 417 437 461 472 503 530 550 638 685 728 796 800 816 840 880 892 897 933 956 961 965 978 989 991 1004 1114 1166 1176 1202 1217 1221 1255 1333 1347 1348 1382 1396 1411 1418 1421 1429 1465 1471 1490 2847 2921 2925 2930 2993 3008 3009 3025 3042 3060 3067 3069 3077 3094 3105", "to_the_nearest_spectators_Å": ["H24–H(l) 2.08", "H25–H(l) 2.11", "H15–H(l) 2.20"], "structure_Å": "Rh1 0.00 0.00 2.22; C2 0.48 -2.01 2.82; H3 -0.43 -2.60 2.92; H4 1.23 -2.46 2.16; C5 0.86 -1.10 3.82; H6 0.27 -0.99 4.73; H7 1.90 -0.78 3.91; C8 -1.81 -0.18 3.28; H9 -1.75 -0.86 4.13; H10 -2.17 0.82 3.52; C11 -1.96 -0.70 1.98; H12 -2.02 -1.78 1.79; H13 -2.42 -0.09 1.19; C14 3.38 2.47 3.24; H15 3.69 3.52 3.13; H16 3.15 2.30 4.31; H17 4.20 1.80 2.97; C18 2.14 2.17 2.46; O19 1.95 0.90 2.15; C20 1.16 3.18 2.29; H21 1.39 4.13 2.78; C22 -0.17 3.02 1.78; C23 -1.18 4.06 2.20; H24 -1.94 4.25 1.41; H25 -0.70 5.01 2.46; H26 -1.73 3.68 3.08; O27 -0.75 1.83 1.48; Rh(s) -0.03 -0.94 -0.70; Rh(s) 1.90 0.80 0.00; Rh(s) 1.21 3.49 0.10; Rh(s) -0.60 1.69 -0.68; H(l) -3.81 3.48 1.88; H(l) -1.72 6.80 2.00; H(l) 4.98 4.70 1.80"}, "notes": ["Rh(C2H4)2(acac)* is bound differently on the clean face (Rh to 2 Rh; C to 1 Rh (×3); H to 1 Rh; O to 1 Rh (×2)), so the two faces' values are of unlike states."], "run_times": ["a search for a fragment's layers with the learned potential PET-MAD (240 atoms): 11,881 s on 16 vCPUs (Intel Xeon).", "anneals by molecular dynamics, and relaxations with a learned potential, and not DFT (160 atoms): 40 s on one shared H100.", "relaxations with a learned potential, and not DFT, 2 runs (160 to 187 atoms): 2 s each on one shared H100.", "rev-vdW-DF2 relaxation of a slab in our DFT code, 9 runs (160 to 187 atoms): 486 to 2,074 s each on 16 vCPUs (AMD EPYC, Intel Xeon).", "rev-vdW-DF2 single point on a slab in our DFT code, with a search for lower electronic states, 7 runs (160 to 187 atoms): 197 to 944 s each on 16 vCPUs (AMD EPYC, Intel Xeon).", "a search for a fragment's poses with the learned potential PET-MAD (147 atoms): 2,095 s on 16 vCPUs (AMD EPYC).", "a search for a fragment's poses among spectators with the learned potential PET-MAD (187 atoms): 4,389 s on 16 vCPUs (Intel Xeon).", "r²SCAN+rVV10 single point on a slab in our DFT code, with a search for lower electronic states, 4 runs (160 to 187 atoms): 283 to 423 s each on 16 vCPUs (AMD EPYC, Intel Xeon).", "optB88-vdW single point on a slab in our DFT code, with a search for lower electronic states, 4 runs (160 to 187 atoms): 97 to 211 s each on 16 vCPUs (AMD EPYC, Intel Xeon).", "RPBE single point on a slab in our DFT code, with a search for lower electronic states, 4 runs (160 to 187 atoms): 118 to 165 s each on 16 vCPUs (AMD EPYC, Intel Xeon).", "rev-vdW-DF2 force constants of an adsorbate by finite differences in our DFT code, 5 runs (187 atoms): 1,863 to 4,450 s each on 16 vCPUs (Intel Xeon).", "rev-vdW-DF2 relaxation with a molecule's height held in our DFT code, with the learned potential PET-MAD choosing the steps, 2 runs (187 atoms): 1,312 to 1,383 s each on 16 vCPUs (Intel Xeon)."]}